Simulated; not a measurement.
{"formula": "FeSbO2At", "space_group": "P2_1/m", "property": "one free layer's structure and bands, and the energy to peel it off the crystal", "method": {"name": "r²SCAN+rVV10, with HSE06 for the gap that is marked so", "program": "dft", "known_error": "Layers with moments or a Hubbard U are all but untested against measurement, and in our tests of r²SCAN+rVV10 on others its exfoliation energies lay within the wide scatter of measurements for three crystals and 35% under the one measurement for a fourth, the gaps of 11 monolayers were on average a fifth narrower than tunnelling spectra give on a substrate (which itself narrows them), and the ionisation energies of three dichalcogenides were within 0.15 eV of the usual values on a substrate, so that with the narrow gaps their affinities came out 0.4 to 0.6 eV too large, while wide-gap BN's ionisation energy was 1.5 eV too small. Those tests were all without HSE06."}, "notes": ["Energies are for each Å² that the layer has in the crystal.", "X lies along the layer's a, and Y along its b.", "The layer's other figures leave out spin–orbit coupling.", "The free layer keeps the order of spins that it has within the crystal, though the crystal as a whole is antiferromagnetic, and no other was tried.", "The layer was relaxed with about 14 Å of vacuum between its images, keeping its symmetry, and wasn't tested for distortions or unstable vibrations. Its cell is converged to about 0.3% by its stress, with any steps made between relaxations in fixed cells.", "The space group and the ground state are the bulk crystal's, as are the sizes of the errors in the later notes, though their warnings about the method hold for the layer too.", "The remaining notes are on the crystal's structure and ground state.", "Nearly all the compounds of At from which the hull is built are copies of like elements' compounds, so a missing competing phase is likelier than usual.", "Spin–orbit coupling, left out unless a result names it, is strong in At. In our r²SCAN tests it raised four astatides' formation energies by 0.2 eV per At atom, lowered KAtF₄'s by as much, and narrowed the astatides' gaps by up to 0.9 eV.", "Without a U, the gap in r²SCAN+rVV10 of a compound with moments on an open d shell can be several times too narrow.", "r²SCAN+rVV10 can choose the wrong magnetic order, or give one to a crystal that really has none."], "caution": "Some of these results are doubtful; see the notes after them.", "structure": {"free_layer": {"layer_group_in_its_standard_setting": "p2_1/m11", "cell": {"a": 4.111, "b": 6.641, "gamma": 90.0}, "columns": ["element", "x", "y", "height_Å", "moment_within_its_sphere_μB"], "atoms": [["Fe", 0.25, 0.8741, -0.767, 3.27], ["Fe", 0.75, 0.1259, 0.767, 3.27], ["Sb", 0.25, 0.3843, -1.151, 0.0], ["Sb", 0.75, 0.6157, 1.151, 0.0], ["O", 0.75, 0.3999, -0.378, 0.04], ["O", 0.75, 0.8459, -0.088, 0.12], ["O", 0.25, 0.1541, 0.088, 0.12], ["O", 0.25, 0.6001, 0.378, 0.04], ["At", 0.25, 0.9231, -3.362, 0.07], ["At", 0.75, 0.0769, 3.362, 0.07]], "relaxed_in": "r²SCAN+rVV10"}, "bulk_crystal": {"cell": {"a": 6.84, "b": 4.148, "c": 7.73, "beta": 99.5}, "sites": [["Fe", "2e", 0.1326, 0.25, 0.0717], ["Sb", "2e", 0.6374, 0.25, 0.1533], ["O", "2e", 0.3947, 0.25, 0.9499], ["O", "2e", 0.8395, 0.25, -0.007], ["At", "2e", 0.2308, 0.25, 0.4176]], "relaxed_in": "r²SCAN+rVV10", "starting_structure": "a guess, made by putting other elements into another crystal's structure, with its cell estimated from like compounds, by learned potentials and a fit to DFT's volumes"}}, "values": {"exfoliation_energy_meV_per_Å2": 19.7, "exfoliation_energy_meV_per_atom": 56, "layer_band_gap_eV": 0.28, "layer_gap_is_direct": true, "layer_valence_top_at": "Y", "layer_conduction_bottom_at": "Y", "layer_band_gap_hse06_eV": 2.1, "layer_band_gap_with_spin_orbit_eV": 0.25, "layer_ionisation_energy_eV": 4.38, "layer_electron_affinity_eV": 4.1, "layer_magnetic_order": "ferromagnetic", "layer_net_moment_μB_per_formula_unit": 4.0, "layer_thickness_between_outermost_nuclei_Å": 6.72, "layer_strain_when_freed_percent": {"least": -2.9, "greatest": -0.9}, "layer_spacing_in_the_crystal_Å": 7.62, "shortest_contact_between_layers_Å": 3.89}, "ground_state": {"method": "r²SCAN+rVV10", "program": "dft", "energy_above_hull_meV_per_atom": 201, "magnetic_order": "antiferromagnetic"}, "notes_on_the_results": {"notes": ["The layer changes its shape when it's freed, with atoms moving by up to 0.5 Å.", "Where the edges lie is less sure than the gap, since other valleys may come close.", "In HSE06, by the DFT code, at the same positions and without spin–orbit coupling, the layer's gap is 2.10 eV. The crystal's gap in HSE06 is 1.73 eV.", "In the DFT code's r²SCAN+rVV10, the layer's gap is 0.25 eV with spin–orbit coupling and 0.28 eV without. The gaps alone don't show whether it has inverted the bands. The run with the coupling was started with the spins along the layer's normal.", "The shortest contact between the crystal's layers is Sb–At, which may be partly a chemical bond, unlike those in the van der Waals crystals of our tests.", "The remaining notes are on the crystal's structure and ground state.", "The ground state's band edges weren't searched for again with spin–orbit coupling, so its gap with that may be too wide."]}, "run_times": {"this_property": ["r²SCAN+rVV10 single point, 5 runs (spin-polarised): from 53 s (10 atoms, 40 k-points, cell with vacuum) to 6.5 min (20 atoms, 120 k-points) on 16 vCPUs (Intel Xeon), summing to 16 min.", "r²SCAN+rVV10 relaxation in a fixed cell, 5 runs (10 atoms, 40 k-points, spin-polarised, cell with vacuum): from 2.9 min (5 steps) to 5.7 min (10 steps) on 16 vCPUs (Intel Xeon), summing to 22 min.", "r²SCAN+rVV10 single point with band energies, 7 runs (10 atoms, spin-polarised, cell with vacuum): from 35 s (40 k-points, bands at 30 k-points) to 1.8 min (40 k-points, bands at 77 k-points) on 16 vCPUs, summing to 8.2 min.", "HSE06 single point with band energies, 2 runs (18 k-points, spin-polarised): 3.0 min (10 atoms, bands at 2 k-points, cell with vacuum) and 3.5 min (20 atoms, bands at 7 k-points) on 16 vCPUs (Intel Xeon).", "r²SCAN+rVV10+SOC single point with band energies, 2 runs (10 atoms, 20 k-points, cell with vacuum): 90 s (bands at 13 k-points) and 22 min (with a search for the band edges over many further k-points) on 16 vCPUs.", "Together these used 20 vCPU-hours."]}}